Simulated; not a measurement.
{"step": "NbCl5* → NbCl4* + Cl*", "covered_by": "I*, 8 in the cell, or 5.2 a nm²", "face": "NbSi₂(10-12)", "about": "Part of a network of reactions for the thermal atomic layer deposition of NbSi2 on itself. The slab was cut from the crystal at rev-vdW-DF2's lattice (a = 4.810, c = 6.607 Å), and is 7.6 Å thick, with its lowest 52% of atoms held and Si outermost. In rev-vdW-DF2 it had the lowest surface energy, by only 1 to 3%, of 24 endings of 6 low-index faces that aren't polar, each in its smallest cell, at chemical potentials midway between those of the film's equilibria with its two neighbouring solids. In rev-vdW-DF2's tests of this slab with Cl, CO and an adatom, a finer k-mesh than the energies' moved an energy of adsorption by up to 0.006 eV (0.5%), a wider cell (where the site was the same) by 0.01 eV (1.0%), and more held layers by 0.03 eV (2.5%), where the percentages are of those energies' mean size.", "method": "Plane-wave PAW DFT in our DFT code. rev-vdW-DF2 made the structures and vibrations, from starts that learned potentials proposed, and r²SCAN+rVV10, optB88-vdW and RPBE are single points on those structures. optB88-vdW is close kin to rev-vdW-DF2, so their agreement shows little. RPBE has no dispersion, so it binds large fragments too weakly, to the slab and to each other. A star marks what is adsorbed. Energies are electronic, with no zero-point energy unless they say so. PET-MAD ran with D3 dispersion. The slab is Nb27Si60, with its lowest 45 atoms held, in a cell of 1.53 nm² by 27.5 Å, with a dipole correction. Its k-mesh is 2×2 shifted for structures and 3×3 shifted for energies, which are extrapolated from a Gaussian smearing of 0.2 eV. Each energy had a search for lower electronic states. rev-vdW-DF2's also tested for a magnet, and the other methods have spin only where it found one. In a bond or a structure the slab's atoms are marked (s) and the layer's (l), and z is from the slab's highest atom under the layer alone. Atoms count as bonded within 1.22 times the sum of their covalent radii plus 0.1 Å, and hollows of different stacking aren't told apart. Wavenumbers are with the slab held still, so by the reduced mass the stretch of a bond to one of its atoms is too low, by up to about half where that atom is much the lighter. The layer is held still too, so the stretch of a heavy atom's bond to one of its light atoms can be several times too low. The layer's copies are spectators, and whatever the equation names is added to them. Every structure has that same count, which stay whole on the slab but are arranged anew, and its energy is taken against the layer alone, as its own search arranged it, which needn't be the lowest way. What is added can squeeze the spectators into the rest of a small cell, which can cost more than on a wide face at this coverage. Only a metal atom that is added, bare or in a complex, may bond to spectators, and not if one of its ligands is their like. Any other bond to one counts as another species, and so as another step. Whether such a layer would form, or last at a process's temperature, isn't tested here. Each reactant and product is at its lowest found, in a cell of its own with the whole layer. But NbCl5* was sought by landing the free molecule, so a lower form may lie behind a barrier. A path may pass through such a form, and the values still count from the given one.", "the_layer_alone_in_rev-vdW-DF2": {"copies_by_their_bonds": {"I to 1 Nb and 1 Si": 6, "I to 1 Si": 2}}, "search": "The learned potential PET-MAD began 18 scans and 40 guesses with the bonds half made, tried tops in 64 further arrangements of the spectators, and refined the lowest. DFT tried 3 of its lowest paths, and a lower one may exist. Moves between sites, of the spectators too, are taken to be faster than the step.", "known_errors": ["Against 15 barriers of small molecules on Ru, Rh, Ir and NiAl, derived from measurements (three are those of functionals that match molecular beams, one of them RPBE), the mean absolute error was 0.41 eV (46% of the mean size) in rev-vdW-DF2, 0.50 (55%) in r²SCAN+rVV10, 0.35 (39%) in optB88-vdW and 0.16 (18%) in RPBE. On average rev-vdW-DF2 put the 7 from the gas 0.56 eV (77%) too low, the 5 splittings on the surface 0.29 eV (31%) too low and the 3 recombinations 0.28 eV (22%) too high. In rev-vdW-DF2, 29 differences between them of over 0.2 eV (0.87 on average) were 58% off, and 86% had the right sign. So rev-vdW-DF2 missed our pass mark (0.2 eV and 25%, with differences under 50% off and 85% right in sign). RPBE met it. Trends between faces are barely tested. No measured case had a halogen, a precursor or a large ligand, or was on Mo or a silicide.", "In all 26 whole reactions that were checked against tabulated enthalpies (of metal halides, carbonyls and RuO₄), all four methods put the way from the gaseous precursor to the film too far uphill, by a mean 1.6 to 1.9 eV a molecule (47% to 57% of the mean size). Their spread doesn't show this error, and how it's shared among the steps is unknown.", "That check is of clean faces. Among spectators only two values were checked, water's binding among O on Ru and CO's barrier to burning among O on Rh (with 0.44 of a layer, against the measured 0.5), and the mean absolute error was 0.18 eV (20% of the mean size) in rev-vdW-DF2, 0.33 (37%) in r²SCAN+rVV10, 0.18 (21%) in optB88-vdW and 0.27 (30%) in RPBE. These are too few for a pass.", "A lower arrangement may exist. A fragment that is no step's reactant has seldom had such a start.", "Of 161 random states and tops on covered faces, a search twice as long from another seed found one lower by over 0.1 eV for 29 (18%), by 1.12 eV at most, and only a higher one for 25. It found one for 1 of the 2 that had none.", "In 14 random cases with no spin in the narrower cells, VASP's r²SCAN+rVV10 gave the saddles' heights over their two ends within 0.008 eV of this program's on average (1.0% of their mean size), and 0.04 eV at worst."], "outcome": "On the lowest proposed path DFT couldn't converge this step's saddle, so the barrier is only an estimate, which may be too high or too low. The top is no stationary point: DFT relaxed it with its reacting coordinates held where PET-MAD's path was highest, and with springs on any other bond within the adsorbate that was about to part. ", "top_above_the_reactants_eV": {"clean": {"rev-vdW-DF2": 0.36, "r²SCAN+rVV10": 0.08, "optB88-vdW": 0.25, "RPBE": 0.33}}, "top_above_the_free_molecule_eV": {"clean": {"rev-vdW-DF2": -2.22, "r²SCAN+rVV10": -2.57, "optB88-vdW": -2.19, "RPBE": -0.52}}, "in_rev-vdW-DF2": {"apart": {"NbCl5*": "Cl to 1 Si", "Cl*": "Cl to 1 Si"}, "at_the_top": {"bonds_to_the_slab_Å": {"Cl2–Si(s)": [2.2], "Cl2–Nb(s)": [2.61]}, "own_bonds_Å": {"Nb1–Cl3": 2.3, "Nb1–Cl4": 2.31, "Nb1–Cl5": 2.29, "Nb1–Cl6": 2.27}, "bader_charge_e": -0.61, "bader_charges_e": {"Nb1": 2.06, "Cl2": -0.71, "Cl3": -0.51, "Cl4": -0.49, "Cl5": -0.5, "Cl6": -0.46}, "work_function_eV": {"the_layer_alone": 4.75, "with_it": 5.08}, "moment_of_the_cell_μB": 0.49, "wavenumbers_cm-1": "8i 26 41 50 64 74 95 114 117 124 134 156 184 265 344 367 402 411", "to_the_nearest_spectators_Å": ["Nb1–I(l) 2.93", "Cl3–I(l) 3.45", "Cl5–I(l) 3.65"], "structure_Å": "Nb1 0.00 0.00 4.42; Cl2 -1.49 0.96 1.40; Cl3 1.07 1.83 3.53; Cl4 -1.48 1.35 5.56; Cl5 -1.65 -1.49 3.85; Cl6 1.18 -0.82 6.17; Nb(s) -0.26 1.26 -0.89; Si(s) -2.58 -0.02 -0.24; I(l) 1.70 -1.45 2.52; I(l) 1.91 4.68 1.77; I(l) -1.17 -4.79 2.37"}}, "notes": ["NbCl5* is bound differently on the clean face (Nb to 2 Nb and 5 Si; Cl to 1 Si (×2); Cl to 1 Nb (×2)), so the two faces' values are of unlike states.", "The two faces' tops are bound in unlike ways, so their difference includes a change of path.", "In RPBE the reactant lies above the free molecule at this structure, so barriers and rates from that state mean little there."], "doubts": ["The barrier to getting through the layer from the gas has no estimate here, and may be what limits this step.", "Some of these results are doubtful; see the notes after them."], "notes_on_the_results": {"doubts": ["On PET-MAD 14 of 112 starts of NbCl5* on the clean face broke up, so it may split as it lands. Its state is only the lowest that stayed whole.", "Another path has a saddle in rev-vdW-DF2, at +0.90 eV from this top."]}, "run_times": ["a search for a fragment's layers with the learned potential PET-MAD (103 atoms): 1,825 s on 16 vCPUs (AMD EPYC).", "anneals by molecular dynamics, and relaxations with a learned potential, and not DFT (95 atoms): 102 s on one shared H100.", "relaxations with a learned potential, and not DFT (95 atoms): 1 s on one shared H100.", "rev-vdW-DF2 relaxation of a slab in our DFT code, 4 runs (95 atoms): 98 to 130 s each on 16 vCPUs (AMD EPYC).", "rev-vdW-DF2 single point on a slab in our DFT code, with a search for lower electronic states, 3 runs (95 atoms): 45 to 353 s each on 16 vCPUs (AMD EPYC).", "a search for a fragment's poses with the learned potential PET-MAD (93 atoms): 1,149 s on 16 vCPUs (AMD EPYC).", "a search for a step's saddles with the learned potential PET-MAD, 2 runs (93 to 101 atoms): 1,123 to 1,469 s each on 16 vCPUs (AMD EPYC).", "a search for a fragment's poses among spectators with the learned potential PET-MAD (101 atoms): 1,524 s on 16 vCPUs (Intel Xeon).", "rev-vdW-DF2 search for a saddle and its ends in our DFT code, with the learned potential PET-MAD choosing the steps (101 atoms): 3,972 s on 16 vCPUs (AMD EPYC).", "r²SCAN+rVV10 single point on a slab in our DFT code, with a search for lower electronic states (95 atoms): 211 s on 16 vCPUs (AMD EPYC).", "optB88-vdW single point on a slab in our DFT code, with a search for lower electronic states (95 atoms): 77 s on 16 vCPUs (AMD EPYC).", "RPBE single point on a slab in our DFT code, with a search for lower electronic states (95 atoms): 89 s on 16 vCPUs (Intel Xeon).", "rev-vdW-DF2 single point on a slab in our DFT code, with a search for lower electronic states (101 atoms): 152 s on 32 vCPUs (AMD EPYC).", "r²SCAN+rVV10 single point on a slab in our DFT code, with a search for lower electronic states (101 atoms): 247 s on 32 vCPUs (AMD EPYC).", "optB88-vdW single point on a slab in our DFT code, with a search for lower electronic states (101 atoms): 185 s on 32 vCPUs (Intel Xeon).", "RPBE single point on a slab in our DFT code, with a search for lower electronic states (101 atoms): 138 s on 32 vCPUs (AMD EPYC).", "rev-vdW-DF2 force constants of an adsorbate by finite differences in our DFT code (101 atoms): 2,367 s on 16 vCPUs (Intel Xeon)."]}